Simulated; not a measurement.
{"formula": "AgBiCu2F8", "space_group": "I422", "property": "infrared spectrum", "method": {"name": "r²SCAN, from the harmonic vibrations at Γ and the Born charges, with those charges from Berry phases, and with the electronic permittivity in HSE06", "program": "dft", "known_error": "In our tests of r²SCAN on 200 measured infrared and Raman lines of 41 crystals, half of the frequencies were within 1.6% and nine in ten within 7%, soft ones worst, but no intensity was compared with a measurement; none of those tests was on a magnet."}, "notes": ["In our tests HSE06's electronic permittivity was 5% below the measured one in MnO, and 7 to 25% below PBEsol+U's in four oxides.", "By symmetry, the optical modes are 3A1 + 4B1 + 3B2, seen in Raman spectra alone; 5A2, seen in infrared spectra alone; and 9E, seen in both Raman and infrared spectra.", "Only a few kinds of bond are examined in naming a mode's motion, so it may also stretch others.", "The lines are at their harmonic, transverse frequencies. Stability away from Γ wasn't calculated. Intensities are areas, averaged over directions and for a mole of the formula as it's written. A relative one has the largest as 100, and is null where symmetry forbids the line. Brackets give the direction of the field that is absorbed. Only the main shares of the kinetic energy are given.", "The values leave out spin–orbit coupling.", "The remaining notes are on the crystal's structure and ground state.", "With spin–orbit coupling a gap in r²SCAN is usually too narrow, so it needn't be nearer the real one than the gap without.", "r²SCAN can choose the wrong magnetic order, or give one to a crystal that really has none."], "caution": "Some of these results are doubtful; see the notes after them.", "values": {"infrared_active_lines": 14, "strongest_line_cm-1": 441, "its_intensity_km_per_mol": 860, "total_intensity_km_per_mol": 3269, "highest_polar_longitudinal_frequency_cm-1": 556, "lines": [{"frequency_cm-1": 56, "symmetry": "E (⊥ c)", "relative_intensity": 4, "raman_active": true, "kinetic_energy": "F 87%", "motion": "turns CuF₄ groups"}, {"frequency_cm-1": 73, "symmetry": "A2 (∥ c)", "relative_intensity": 0, "raman_active": false, "kinetic_energy": "Ag 71%, Bi 26%"}, {"frequency_cm-1": 77, "symmetry": "B1", "relative_intensity": null, "raman_active": true, "kinetic_energy": "F 65%, Cu 35%", "motion": "shifts CuF₄ groups"}, {"frequency_cm-1": 102, "symmetry": "E (⊥ c)", "relative_intensity": 2, "raman_active": true, "kinetic_energy": "Cu 71%, F 21%", "motion": "shifts CuF₄ groups"}, {"frequency_cm-1": 116, "symmetry": "E (⊥ c)", "relative_intensity": 8, "raman_active": true, "kinetic_energy": "Ag 64%, F 20%, Cu 17%"}, {"frequency_cm-1": 136, "symmetry": "E (⊥ c)", "relative_intensity": 35, "raman_active": true, "kinetic_energy": "Bi 57%, F 23%"}, {"frequency_cm-1": 162, "symmetry": "A2 (∥ c)", "relative_intensity": 33, "raman_active": false, "kinetic_energy": "F 69%, Bi 26%"}, {"frequency_cm-1": 182, "symmetry": "B2", "relative_intensity": null, "raman_active": true, "kinetic_energy": "F 100%", "motion": "bends CuF₄ groups"}, {"frequency_cm-1": 184, "symmetry": "A2 (∥ c)", "relative_intensity": 0, "raman_active": false, "kinetic_energy": "F 50%, Cu 34%"}, {"frequency_cm-1": 195, "symmetry": "E (⊥ c)", "relative_intensity": 27, "raman_active": true, "kinetic_energy": "F 90%", "motion": "turns CuF₄ groups"}, {"frequency_cm-1": 207, "symmetry": "B1", "relative_intensity": null, "raman_active": true, "kinetic_energy": "F 88%", "motion": "turns CuF₄ groups"}, {"frequency_cm-1": 231, "symmetry": "A2 (∥ c)", "relative_intensity": 14, "raman_active": false, "kinetic_energy": "F 92%", "motion": "turns CuF₄ groups"}, {"frequency_cm-1": 234, "symmetry": "A1", "relative_intensity": null, "raman_active": true, "kinetic_energy": "F 100%", "motion": "bends CuF₄ groups"}, {"frequency_cm-1": 251, "symmetry": "B2", "relative_intensity": null, "raman_active": true, "kinetic_energy": "F 100%", "motion": "bends CuF₄ groups"}, {"frequency_cm-1": 251, "symmetry": "E (⊥ c)", "relative_intensity": 89, "raman_active": true, "kinetic_energy": "F 89%", "motion": "stretches Bi–F"}, {"frequency_cm-1": 252, "symmetry": "B1", "relative_intensity": null, "raman_active": true, "kinetic_energy": "F 76%, Cu 24%", "motion": "bends CuF₄ groups"}, {"frequency_cm-1": 272, "symmetry": "E (⊥ c)", "relative_intensity": 0, "raman_active": true, "kinetic_energy": "F 76%, Cu 23%", "motion": "bends CuF₄ groups"}, {"frequency_cm-1": 313, "symmetry": "A1", "relative_intensity": null, "raman_active": true, "kinetic_energy": "F 100%", "motion": "bends CuF₄ groups"}, {"frequency_cm-1": 343, "symmetry": "E (⊥ c)", "relative_intensity": 1, "raman_active": true, "kinetic_energy": "F 99%", "motion": "stretches Cu–F antisymmetrically"}, {"frequency_cm-1": 441, "symmetry": "A2 (∥ c)", "relative_intensity": 100, "raman_active": false, "kinetic_energy": "F 60%, Cu 40%", "motion": "stretches Cu–F antisymmetrically"}, {"frequency_cm-1": 459, "symmetry": "B1", "relative_intensity": null, "raman_active": true, "kinetic_energy": "F 71%, Cu 29%", "motion": "stretches Cu–F antisymmetrically"}, {"frequency_cm-1": 468, "symmetry": "E (⊥ c)", "relative_intensity": 67, "raman_active": true, "kinetic_energy": "F 69%, Cu 31%", "motion": "stretches Cu–F antisymmetrically"}, {"frequency_cm-1": 487, "symmetry": "B2", "relative_intensity": null, "raman_active": true, "kinetic_energy": "F 100%", "motion": "stretches Cu–F symmetrically"}, {"frequency_cm-1": 500, "symmetry": "A1", "relative_intensity": null, "raman_active": true, "kinetic_energy": "F 100%", "motion": "stretches Cu–F symmetrically"}]}, "structure": {"cell": {"a": 5.546, "c": 10.474}, "sites": [["Ag", "2a", 0, 0, 0], ["Bi", "2b", 0, 0, 0.5], ["Cu", "4d", 0, 0.5, 0.25], ["F", "16k", 0.1623, 0.3146, 0.625]], "relaxed_in": "r²SCAN", "starting_structure": "a calculated one, made by putting other elements into a structure from the Materials Project or the Crystallography Open Database and relaxing it with the learned potential PET-OMat"}, "ground_state": {"method": "r²SCAN", "program": "dft", "energy_above_hull_meV_per_atom": 1, "magnetic_order": "antiferromagnetic"}, "notes_on_the_results": {"notes": ["The second strongest line, at 251 cm⁻¹, is 89% as strong as the strongest, so a small error could make them change places.", "The Born charges, as means over directions and each element's atoms, are 1.35 for Ag, 4.63 for Bi, 2.09 for Cu and −1.27 for F. A line's dipole needn't follow from the mean Born charges, since their principal values run from 1.22 to 2.59 for Cu and from −2.15 to −0.67 for F.", "The remaining notes are on the crystal's structure and ground state.", "Without a U, the gap in r²SCAN of a compound with moments on an open d shell can be several times too narrow."]}, "run_times": {"this_property": ["r²SCAN finite-difference Γ-point phonons with their ground state (24 atoms, 75 k-points, spin-polarised): 9.5 min on 16 vCPUs (Intel Xeon).", "r²SCAN single point with Berry-phase polarisation, 13 runs (24 atoms, 108 k-points, spin-polarised): 11 to 96 s each on 16 vCPUs, summing to 11 min.", "HSE06 single point (24 atoms, 16 k-points, spin-polarised): 33 s on 16 vCPUs (Intel Xeon).", "HSE06 DFPT permittivity and Born charges with their ground state (24 atoms, 16 k-points, further k-points of its own for the field's response, spin-polarised): 7.3 min on 32 vCPUs (Intel Xeon).", "Together these used 9.5 vCPU-hours."]}}